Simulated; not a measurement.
{"step": "CH3C(CH2)NH* → CH3C(CH2)N* + H*", "face": "NiSi(111)", "about": "Part of a network of reactions for the thermal atomic layer deposition of NiSi on itself. The slab was cut from the crystal at rev-vdW-DF2's lattice (a = 5.156, b = 3.364, c = 5.600 Å), and is 8.2 Å thick, with its lowest 57% of atoms held and Ni and Si outermost. In rev-vdW-DF2 it had the lowest surface energy, by only 1 to 3%, of 39 endings of 9 low-index faces that aren't polar, each in its smallest cell, at chemical potentials midway between those of the film's equilibria with its two neighbouring solids. In rev-vdW-DF2's tests of this slab with Cl, CO and an adatom, a finer k-mesh than the energies' moved an energy of adsorption by up to 0.01 eV (0.8%), a wider cell (where the site was the same) by 0.009 eV (0.7%), and more held layers by 0.03 eV (2.3%), where the percentages are of those energies' mean size.", "method": "Plane-wave PAW DFT in our DFT code. rev-vdW-DF2 made the structures and vibrations, from starts that learned potentials proposed, and r²SCAN+rVV10, optB88-vdW and RPBE are single points on those structures. optB88-vdW is close kin to rev-vdW-DF2, so their agreement shows little, and RPBE has no dispersion, so it binds large fragments too weakly. A star marks what is adsorbed. Each fragment is alone in its cell on a clean face, where a film that grows is crowded and rough. Energies are electronic, with no zero-point energy unless they say so. The slab is Ni42Si48, with its lowest 51 atoms held, in a cell of 1.16 nm² by 25 Å, with a dipole correction. Its k-mesh is 2×2 shifted for structures and 3×3 shifted for energies, which are extrapolated from a Gaussian smearing of 0.2 eV. Each energy had a search for lower electronic states. rev-vdW-DF2's also tested for a magnet, and the other methods have spin only where it found one. Wavenumbers are with the slab held still, so by the reduced mass the stretch of a bond to one of its atoms is too low, by up to about half where that atom is much the lighter. Reactants and products are each at their lowest found, and apart, from runs that aren't among those timed here. Atoms count as bonded within 1.22 times the sum of their covalent radii plus 0.1 Å, and hollows of different stacking aren't told apart.", "search": "The learned potential PET-MAD began 18 scans and 40 guesses with the bonds half made, and refined the lowest, which it also tried at 24 other places. Another learned potential climbed from 32 copies of the lowest tops. DFT tried 3 of the lowest paths, and a lower one may exist. Moves between sites and conformers are taken to be faster than the step. One calculator jumped between all these structures, which is the likely cause of any warning on its trajectory's energy.", "known_errors": ["Against 15 barriers of small molecules on Ru, Rh, Ir and NiAl, derived from measurements (three are those of functionals that match molecular beams, one of them RPBE), the mean absolute error was 0.41 eV (46% of the mean size) in rev-vdW-DF2, 0.50 (55%) in r²SCAN+rVV10, 0.35 (39%) in optB88-vdW and 0.16 (18%) in RPBE. On average rev-vdW-DF2 put the 7 from the gas 0.56 eV (77%) too low, the 5 splittings on the surface 0.29 eV (31%) too low and the 3 recombinations 0.28 eV (22%) too high. In rev-vdW-DF2, 29 differences between them of over 0.2 eV (0.87 on average) were 58% off, and 86% had the right sign. So rev-vdW-DF2 missed our pass mark (0.2 eV and 25%, with differences under 50% off and 85% right in sign). RPBE met it. Trends between faces are barely tested. No measured case had a halogen, a precursor or a large ligand, or was on Mo or a silicide.", "A random 162 steps were searched again on PET-MAD alone, about three times as hard and from another seed. In rev-vdW-DF2 its top was over 0.1 eV lower (about 14% of a typical barrier) in 24, and that much higher in 11. Only 10 of the lower ones were converged saddles that lead to the products, and those were at most 0.5 eV lower.", "As a test of the program alone, VASP made r²SCAN+rVV10 single points on the same structures for 1099 steps of smaller fragments without spin. Its barriers differed from our DFT code's by a mean 0.004 eV (0.6% of their mean size), and by at most 0.03."], "outcome": "The top is a saddle that was converged on DFT's forces, with a negative curvature along its mode. DFT relaxations from its two sides gave the structures before and after it. Those could stop at 0.05 eV/Å, so either may be a shelf and no true minimum.", "top_above_the_reactants_eV": {"rev-vdW-DF2": 1.42, "r²SCAN+rVV10": 1.52, "optB88-vdW": 1.47, "RPBE": 1.46, "range": "0.10 eV, 7% of their mean size (0.10 eV without RPBE)"}, "reaction_energy_eV": {"rev-vdW-DF2": -0.07, "r²SCAN+rVV10": -0.12, "optB88-vdW": -0.12, "RPBE": -0.06, "range": "0.06 eV, of values near zero (0.05 eV without RPBE)", "signs": "agree"}, "rates": {"about": "By transition-state theory, at kT/h over the highest in free energy of the top and the two sides, with no tunnelling, diffusion or count of equivalent paths. Where two fragments meet, a constant is per site, and is to be multiplied by both coverages. The adsorbate's atoms vibrate harmonically on a rigid slab, with imaginary modes and those under 50 cm⁻¹ raised to that, which understates the entropy of what is loosely bound.", "°C": [200, 300, 400], "forward": {"rev-vdW-DF2_zero_point_change_to_the_top_eV": -0.21, "rev-vdW-DF2_prefactor_over_the_top_at_300_°C_per_s": "6.0e+12", "log10_rate_constant_per_s": {"rev-vdW-DF2": [-0.2, 2.1, 3.8], "r²SCAN+rVV10": [-1.3, 1.2, 3.0], "optB88-vdW": [-0.7, 1.7, 3.4], "RPBE": [-0.6, 1.8, 3.5], "range": [1.1, 0.9, 0.8], "range_without_RPBE": [1.1, 0.9, 0.8]}}, "backward": {"rev-vdW-DF2_zero_point_change_to_the_top_eV": -0.11, "rev-vdW-DF2_prefactor_over_the_top_at_300_°C_per_s": "3.9e+12", "log10_rate_constant_per_s": {"rev-vdW-DF2": [-2.1, 0.5, 2.3], "r²SCAN+rVV10": [-3.7, -0.8, 1.2], "optB88-vdW": [-3.1, -0.4, 1.6], "RPBE": [-2.4, 0.3, 2.1], "range": [1.6, 1.3, 1.1], "range_without_RPBE": [1.6, 1.3, 1.1]}}}, "in_rev-vdW-DF2": {"apart": {"CH3C(CH2)NH*": "C to 1 Si (×2); N to 1 Si", "CH3C(CH2)N*": "C to 1 Si; N to 1 Ni and 1 Si", "H*": "H to 1 Si"}, "along_the_path": {"before": {"eV_against_the_top_on_the_structures_mesh": -1.41, "parting_N9–H10_Å": 1.02, "bonded": "C to 1 Si (×2); N to 1 Si"}, "top": {"eV_against_the_top_on_the_structures_mesh": 0.0, "parting_N9–H10_Å": 1.65, "bonded": "C to 1 Si (×2); N to 1 Si; H to 1 Ni"}, "after": {"eV_against_the_top_on_the_structures_mesh": -0.14, "parting_N9–H10_Å": 2.35, "bonded": "C to 1 Si (×2); N to 1 Si; H to 1 Ni and 1 Si"}}, "at_the_top": {"bonds_to_the_slab_Å": {"C1–Si(s)": [1.91], "C4–Si(s)": [1.97], "N9–Si(s)": [1.72], "H10–Ni(s)": [1.71]}, "own_bonds_Å": {"C1–C4": 1.54, "C4–C5": 1.52, "C4–N9": 1.45}, "bader_charge_e": -2.18, "bader_charges_e": {"C1": -0.64, "C4": -0.17, "C5": 0.03, "N9": -1.4}, "work_function_eV": {"clean": 4.92, "with_it": 4.71}, "d_band_centre_of_the_bonded_atoms_when_clean_eV": -1.9, "largest_move_of_a_slab_atom_Å": 0.53, "wavenumbers_cm-1": "808i 164 178 196 248 318 339 381 485 604 630 707 745 776 855 942 988 1044 1091 1113 1170 1345 1369 1421 1428 2918 2925 2969 2992 3012", "structure_Å": "C1 0.00 0.00 1.70; H2 0.59 -0.66 2.36; H3 -0.09 0.98 2.19; C4 -1.41 -0.59 1.48; C5 -2.33 -0.28 2.66; H6 -3.34 -0.67 2.48; H7 -1.93 -0.77 3.57; H8 -2.39 0.80 2.84; N9 -1.50 -1.99 1.11; H10 -2.99 -1.96 0.40; Si(s) 0.88 0.24 0.01; Si(s) -2.16 -0.06 -0.26; Si(s) -0.57 -2.62 -0.20; Ni(s) -4.30 -1.29 -0.47"}}, "run_times": ["a search for a fragment's poses with the learned potential PET-MAD (100 atoms): 756 s on 16 vCPUs (AMD EPYC).", "a search for a step's saddles with the learned potential PET-MAD (100 atoms): 1,135 s on 16 vCPUs (AMD EPYC).", "rev-vdW-DF2 search for a saddle and its ends in our DFT code, with the learned potential PET-MAD choosing the steps (100 atoms): 697 s on 16 vCPUs (AMD EPYC).", "rev-vdW-DF2 relaxation of a slab in our DFT code (90 atoms): 40 s on 16 vCPUs (AMD EPYC).", "rev-vdW-DF2 single point on a slab in our DFT code, with a search for lower electronic states, 3 runs (90 to 100 atoms): 27 to 255 s each on 16 vCPUs (AMD EPYC).", "r²SCAN+rVV10 single point on a slab in our DFT code, with a search for lower electronic states, 2 runs (90 to 100 atoms): 126 to 141 s each on 16 vCPUs (AMD EPYC).", "optB88-vdW single point on a slab in our DFT code, with a search for lower electronic states, 2 runs (90 to 100 atoms): 44 to 155 s each on 16 vCPUs (AMD EPYC, Intel Xeon).", "RPBE single point on a slab in our DFT code, with a search for lower electronic states, 2 runs (90 to 100 atoms): 29 to 37 s each on 16 vCPUs (AMD EPYC).", "searches for saddles and their ends with a learned potential, and not DFT (100 atoms): 12 s on one shared H100.", "rev-vdW-DF2 force constants of an adsorbate by finite differences in our DFT code, 2 runs (100 atoms): 448 to 1,521 s each on 16 vCPUs (AMD EPYC, Intel Xeon)."]}